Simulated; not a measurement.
{"formula": "Ca2MnTaO6", "space_group": "P2_1/c", "property": "relaxed structure and formation energy", "method": {"name": "r²SCAN+U (U = 1.7 eV on Mn)", "program": "dft", "known_error": "On oxides and halides with a U in our tests, it missed measured formation enthalpies by 0.03 eV per atom and volumes by 1% on average. Its competing phases and elements may have used any of our builds. Put on one zero, their energies agreed within 0.13 meV per atom in nine of ten, but about one magnetic run in fifty ended in another state."}, "notes": ["A learned potential took the relaxation's first steps, and DFT finished it. No distortion of lower symmetry was looked for, except any that an order of spins or orbitals brings, so the crystal may be unstable against one.", "The values with spin–orbit coupling rest on a further run, with no atom moved and the spins started along c. All the others leave it out.", "The hull is built from a list of measured and predicted phases of these elements, in the same method. Most of those were relaxed by a learned potential and then loosely by DFT, which in a few left the potential's cell as it was.", "The energies of the metals with a U, and of O₂, F₂ and Cl₂, each have a shift that is fitted to measured formation enthalpies.", "A label such as O1 counts that element's sites, in the structure's order.", "The formation energy is relative to fcc Ca, Mn's fitted energy, bcc Ta and O₂'s fitted energy.", "Its gap is called direct or indirect in the zone of the magnetic cell, which is twice as large as the crystal's primitive cell and folds its bands.", "In our tests on oxides, the gap in r²SCAN with a U missed measured ones by 0.5 eV on average, and was about as often too wide as too narrow.", "r²SCAN+U can choose the wrong magnetic order, or give one to a crystal that really has none."], "caution": "Some of these results are doubtful; see the notes after them.", "values": {"formation_energy_eV_per_atom": -3.087, "energy_above_hull_meV_per_atom": 6, "band_gap_eV": 0.51, "gap_is_direct": false, "least_direct_gap_eV": 1.01, "density_g_per_cm3": 5.86, "volume_Å3_per_atom": 11.67, "magnetic_order": "antiferromagnetic", "kind_of_order_is_decided_in_this_method": true, "net_moment_μB_per_formula_unit": 0.0, "formation_energy_with_spin_orbit_eV_per_atom": -3.086, "band_gap_with_spin_orbit_eV": 0.51, "dimensions_of_bonding": 3, "is_polar": false, "nearest_neighbours_Å": {"Mn–O": 1.9, "Ta–O": 1.97, "Ca–O": 2.34}, "neighbours": {"Ca": "8 O at 2.34 to 2.66 Å [1 more O at 3.20 Å]", "Mn": "6 O (2 at 1.90 and 4 at 2.09 Å) [MnO₆ octahedron, uneven bonds]", "Ta": "6 O (2 at 1.97, 2 at 1.98 and 2 at 2.00 Å) [TaO₆ octahedron]", "O1": "1 Ta at 1.97 Å, 1 Mn at 2.09 Å and 3 Ca (1 at 2.34, 1 at 2.62 and 1 at 2.66 Å)", "O2": "1 Ta at 1.98 Å, 1 Mn at 2.09 Å (Ta–O–Mn 151°) and 3 Ca (1 at 2.36, 1 at 2.60 and 1 at 2.65 Å)", "O3": "1 Mn at 1.90 Å, 1 Ta at 2.00 Å (Mn–O–Ta 150°) and 2 Ca at 2.36 and 2.44 Å"}, "shortest_distances_of_other_pairs_Å": {"Ca–Mn": 3.16, "Ca–Ta": 3.16, "Mn–Ta": 3.77, "Ca–Ca": 3.81}, "lowest_mixture_of_other_formulas": [{"formula": "Ca4Ta2O9", "space_group": "P2_1/c", "share_of_atoms": 0.375, "formation_energy_eV_per_atom": -3.431, "structure_is_from": "the Materials Project"}, {"formula": "CaMn2O4", "space_group": "Pbcm", "share_of_atoms": 0.35, "formation_energy_eV_per_atom": -2.469}, {"formula": "Ca2Ta2O7", "space_group": "P2_1", "share_of_atoms": 0.275, "formation_energy_eV_per_atom": -3.422, "structure_is_by_analogy": true}], "energy_above_that_mixture_meV_per_atom": 5}, "measured": ["Measured on CaMn0.5Ta0.5O3 (alloy, orthorhombic perovskite, Pnma): density 5.811 g/cm³ (X-ray density)."], "structure": {"cell": {"a": 5.49, "b": 5.643, "c": 9.353, "beta": 126.36}, "sites": [["Ca", "4e", 0.2404, 0.0505, 0.7498], ["Mn", "2a", 0, 0, 0], ["Ta", "2d", 0.5, 0, 0.5], ["O", "4e", 0.163, 0.1955, 0.4546], ["O", "4e", 0.2596, 0.7109, 0.4538], ["O", "4e", 0.3302, 0.0273, 0.2432]], "relaxed_in": "r²SCAN+U (U = 1.7 eV on Mn)", "before_relaxation": {"source": "a guess, made by putting other elements into a known structure and scaling its cell", "space_group": "P2_1/c", "cell": {"a": 5.443, "b": 5.562, "c": 9.472, "beta": 124.95}, "sites": [["Ca", "4e", 0.238, 0.0451, 0.7484], ["Mn", "2a", 0, 0, 0], ["Ta", "2d", 0.5, 0, 0.5], ["O", "4e", 0.1638, 0.2059, 0.4563], ["O", "4e", 0.2488, 0.7098, 0.4533], ["O", "4e", 0.3378, 0.0252, 0.2513]]}}, "notes_on_the_results": {"notes": ["Through its 8 O, Ca shares faces with 1 Mn and 1 Ta, edges with 4 Ca, 2 Mn and 2 Ta, and corners with 6 Ca, 1 Mn and 1 Ta. Through its 6 O, Mn shares faces with 2 Ca, edges with 4 Ca, and corners with 2 Ca and 6 Ta. Through its 6 O, Ta shares faces with 2 Ca, edges with 4 Ca, and corners with 2 Ca and 6 Mn.", "The crystal lies 6 meV per atom above another structure of this formula, one built by analogy with a form of Ca₂CrTaO₆, in space group P-1. That structure has a formation energy of −3.093 eV per atom and 11.7 Å³ per atom, and is listed with 20 atoms in its primitive cell. On its own mesh of k-points, that structure's gap is 1.1 eV in r²SCAN+U (a full calculation may find another magnetic order, and a gap that differs by about 1 eV).", "Another structure of this formula, one from the Materials Project in space group P2_1/m, lies 7 meV per atom above the crystal.", "Occupations of the d shells' natural orbitals, out of 1 for each spin, with U = 1.7 eV on Mn: Mn, majority 1.00, 0.99 × 2, 0.98, 0.43 and minority 0.24, 0.15, 0.09, 0.08, 0.06.", "The electrons with a U may settle in several states, and this is the lowest that a search found in this cell."]}, "run_times": {"relaxation_and_ground_state": ["The learned potential PET-OMat, first guess at the structure, which DFT may not use (20 atoms): 14 s on 4 vCPUs (AMD EPYC).", "r²SCAN+U single point, 2 runs (20 atoms, 36 k-points, spin-polarised): 19 to 31 s each on 4 vCPUs (Intel Xeon).", "r²SCAN+U single point, 17 runs (spin-polarised): from 8 s (20 atoms, 100 k-points, light settings) to 51 s (40 atoms, 96 k-points) on 16 vCPUs, summing to 5.9 min.", "r²SCAN+U search for the lowest filling of the orbitals (20 atoms, 12 k-points, spin-polarised, light settings): 34 s on 4 vCPUs (Intel Xeon).", "r²SCAN+U search for the lowest filling of the orbitals (40 atoms, 8 k-points, spin-polarised, light settings): 15 s on 16 vCPUs (AMD EPYC).", "r²SCAN+U relaxation (20 atoms, 90 k-points, spin-polarised, 6 steps): 20 s on 16 vCPUs (AMD EPYC).", "r²SCAN+U single point with band energies, 4 runs (40 atoms, spin-polarised): from 26 s (30 k-points, bands at 15 k-points) to 5.4 min (96 k-points, bands at 174 k-points) on 16 vCPUs, summing to 8.4 min.", "r²SCAN+U+SOC single point with band energies (40 atoms, 30 k-points, bands at 15 k-points): 2.7 min on 16 vCPUs (Intel Xeon).", "Together these used 4.8 vCPU-hours."]}}